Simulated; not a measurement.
{"formula": "In13Bi3", "space_group": "Amm2", "property": "Bader charges", "method": {"name": "r²SCAN, with Bader's analysis of the density", "program": "our DFT code", "known_error": "In our tests on over 100 crystals, our DFT code's and VASP's mean charges of an element differed by 0.01 e in the median, and by about 0.3 e at most, in perchlorates, where our DFT code's match a calculation with all the electrons."}, "notes": ["Sites are numbered by element in the order of the structure's list, and are given only where an element's atoms differ by 0.05 e or more.", "A Bader charge is not an oxidation state: in a salt it's usually smaller, and in an alloy it also counts how the atoms share the space.", "Our own script averages the atoms' charges, and gives any maximum of the density on a bond between two like atoms of a non-metal or metalloid to those atoms.", "Electrons between the atoms, as in an electride, count as an atom's unless the density has a maximum there.", "The values leave out spin–orbit coupling."], "caution": "The crystal's structure or ground state is in some doubt; see the notes after the results.", "values": {"mean_charges_e": {"In": 0.06, "Bi": -0.25}, "charges_of_unlike_sites_e": {"In1": 0.09, "In2": 0.08, "In3": 0.05, "In4": 0.03, "In5": 0.05, "In6": 0.05, "In7": 0.07}, "mean_basin_volumes_Å3": {"In": 26.8, "Bi": 32.4}}, "structure": {"cell": {"a": 9.307, "b": 10.437, "c": 9.181}, "sites": [["In", "2a", 0, 0, 0.0074], ["In", "2a", 0, 0, 0.4396], ["In", "2b", 0.5, 0, 0.5], ["In", "4c", 0.2802, 0, 0.2307], ["In", "4d", 0, 0.2397, 0.2262], ["In", "4e", 0.5, 0.2549, 0.2296], ["In", "8f", 0.2518, 0.2512, 0.4767], ["Bi", "2b", 0.5, 0, 0.9616], ["Bi", "4c", 0.2102, 0, 0.7139]], "relaxed_in": "r²SCAN", "starting_structure": "a calculated one from the Alexandria database"}, "ground_state": {"method": "r²SCAN", "program": "our DFT code", "energy_above_hull_meV_per_atom": 78, "magnetic_order": "none"}, "notes_on_the_results": {"notes": ["The remaining notes are on the crystal's structure and ground state.", "Started from a learned potential's guess instead, DFT relaxes the crystal into another form, with space group Amm2 and 28.30 Å³ per atom, which is 7 meV per atom lower, and which the energy above the hull doesn't count."]}, "run_times": {"this_property": ["Our DFT code, r²SCAN single point with Bader charges (16 atoms, 192 k-points): 21 s on 16 vCPUs (AMD EPYC)."]}}